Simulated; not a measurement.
{"formula": "Li2CuSn2", "space_group": "I4_1/amd", "property": "Seebeck coefficient against doping and temperature", "of": {"carriers": "electrons"}, "method": {"name": "Boltzmann equation at a constant relaxation time, on HSE06's bands with spin–orbit coupling, as our own script fitted them to its levels and r²SCAN's", "program": "The DFT code and BoltzTraP2 26.3.1", "known_error": "In our tests on five undoped semimetals at 300 K, it had the wrong sign in two, and missed the measured coefficients by 8 to 79 μV/K, while it gave another, Fe₂VAl, a false gap of about 1 eV. In later tests with the DFT code on ScAs and WSi₂, whose bands overlap by over 1 eV, it had the right signs, and missed their small coefficients by up to 7 μV/K. Our only test on a doped crystal whose bands overlap by over 0.1 eV in r²SCAN was Cu₃SbSe₄, which is really a semiconductor, and there it missed measured coefficients by up to 370 μV/K."}, "notes": ["Each mass is that of one parabolic band with as many electrons and the same conductivity or Seebeck coefficient. Those are of the electrons alone, and count the undoped crystal's own among them. The Seebeck mass is null where no such band was found.", "The values without an axis are for grains of all orientations side by side.", "While one sign of carrier conducts, the coefficient depends on how the relaxation time changes with energy, and not on its length. The second set of values has scattering in proportion to the density of states, which in doped crystals missed measurements by more, nearly always falling short, and sometimes had the wrong sign. Among undoped semimetals it had the measured sign in CoSi, NbP, NbAs, TaAs and ScAs, but on r²SCAN's bands not in Fe₂VAl.", "Doping only moves the Fermi level in the static crystal's bands, which is crude at 10²¹ per cm³. Phonon drag and polarons are left out, and whether the crystal can be so doped or so heated isn't calculated."], "caution": "Some of these results are doubtful; see the notes after them.", "structure": {"origin_choice": 2, "cell": {"a": 4.422, "c": 19.245}, "sites": [["Li", "8e", 0, 0.25, 0.0487], ["Cu", "4a", 0, 0.75, 0.125], ["Sn", "8e", 0, 0.25, 0.1984]], "relaxed_in": "r²SCAN", "starting_structure": "a calculated one from the Materials Project"}, "values": {"seebeck_coefficient_microvolt_per_K": null}, "ground_state": {"method": "r²SCAN", "program": "dft", "energy_above_hull_meV_per_atom": 0, "magnetic_order": "none"}, "notes_on_the_results": {"notes": ["The interpolation misses further points by about 13 meV and puts a band edge 68 meV beyond every calculated level, which is more than our check allows. So the figures are only a guide, and aren't counted as this crystal's values.", "The bands are r²SCAN's, corrected by a fit to HSE06's own levels at 48 k-points. Near the edges the fit misses a point that is left out of it by about 13 meV, on average.", "The bands have an overlap of 4.02 eV, against an overlap of 3.59 eV in r²SCAN with spin–orbit coupling. A narrow gap or an overlap can change much with the method, and these results with it.", "Within 0.3 eV of their bottom, the conduction bands have minima at the zone-boundary point k = (0.5, 0.5, 0.5) (2 valleys) and at a point near k = (0.45, 0.45, 1) (4 valleys, 0.03 eV higher). Here k is in the reciprocal axes of the conventional cell. Valleys with a barrier of under 15 meV between them count as one.", "BoltzTraP2 interpolated the bands from 692 k-points that symmetry leaves distinct, and misses further points in and around the overlap by about 13 meV.", "If the real crystal has a gap, even HSE06 may leave it too narrow or closed, since the structure was relaxed without one, which can move the bonds that set it.", "The undoped crystal's own electrons and holes change the coefficient by 10 μV/K or more up to 10²¹ per cm³ at 300 K, up to 10²¹ at 600 K and up to 10²¹ at 900 K, and the second set's often at heavier doping and lower temperature too. Those values, of which some even have their sign reversed, hang on the overlap, and on giving electrons and holes the same relaxation time.", "The undoped values hang on the overlap, and the coefficient above all on the assumption that electrons and holes have the same relaxation time. At 900 K the two sets disagree even in its sign, so the bands alone don't settle it.", "No doping that was calculated gives the coefficient the carriers' own sign, so they have no power factor."]}, "run_times": {"this_property": ["r²SCAN+SOC single point with band energies, 11 runs (10 atoms, 400 k-points): from 13 s (bands at 30 k-points) to 45 s (bands at 88 k-points) on 16 vCPUs (Intel Xeon), summing to 4.4 min.", "Gaussian-process model of a hybrid's correction to the bands, 4 runs: 1 s each on 4 vCPUs (Intel Xeon), summing to 4 s.", "HSE06+SOC single point with band energies, 3 runs (10 atoms, 25 k-points, light settings): from 59 s (bands at 12 k-points) to 1.9 min (bands at 18 k-points) on 16 vCPUs (Intel Xeon), summing to 4.0 min.", "BoltzTraP2, band interpolation and Boltzmann transport (10 atoms, 21 bands, 692 irreducible k-points): 24 s on 4 vCPUs (Intel Xeon).", "BoltzTraP2, band interpolation and search for valleys (10 atoms, 21 bands, 692 irreducible k-points): 13 s on 4 vCPUs (Intel Xeon).", "Together these used 2.3 vCPU-hours."]}}